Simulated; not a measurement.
{"material": "amorphous Y₂O₃", "defect": "Si in place of O", "method": "These results are calculated by density functional theory, in the hybrid HSE06 unless a key names another functional. The film is modelled by 6 periodic cells, with no surface, which were chosen from 12 for a low energy and a wide gap. First the learned potential PET-MAD-S 1.6 quenched them from the melt at about 600 K/ps, with springs to keep hot anions from pairing. r²SCAN then aged each by keeping whichever of over 100 local disturbances lowered it, and r²SCAN+rVV10 relaxed it to zero stress. Plain r²SCAN then relaxed its atoms once more. Each site is a random O atom of a cell. The film only relaxes about the defect, and isn't melted or annealed with it, so an impurity that was there during growth may be bonded otherwise. Our plane-wave PAW DFT code relaxed each charge at fixed volume and spin, first in r²SCAN (500 eV) from distorted starts and from the neighbouring charges' structures, and then in HSE06 (450 eV) from the best of those, at the k-point (¼, ¼, ¼), with Γ too for the band edges. Spin–orbit coupling and zero-point motion are left out. Charged cells have Kumagai and Oba's correction, and vertical levels that of Gake et al., both in our own code, with the film's dielectric constants from perturbation theory in r²SCAN, at Γ in one to three of its cells.", "known_error": "In our tests, mostly on vacancies, H and main-group guests in oxides and nitrides, a site's thermodynamic level in HSE06 moved by 0.05 eV in VASP at the same structures (root mean square), by 0.2 in a cell four times as large, and by 0.2 with 60% more starts, which moved a mean of six sites by 0.1. Most hardly moved, and a few by 1 eV or more. Those starts moved HSE06's vertical levels by 0.4 eV, and formation energies in both HSE06 and r²SCAN by 0.2, apart from two sites in Si₃N₄. Where we compared them, HSE06's gaps of such cells lay from about 1.5 eV under measured ones (SiO₂ and AlN) to about 1 over (Nb₂O₅), so whether a level near an edge is in a real film's gap isn't settled.", "check_against_measurements": "In HSE06, eleven vertical levels in amorphous oxides were 0.9 eV from measured absorption, photoemission and detrapping energies (root mean square), which misses our bar of 0.6, though an absorption also has the attraction that these leave out. The error in a change was 1.2 eV, against 2.1 for predicting none. HSE06's thermodynamic levels in two silicate glasses failed against redox potentials in melts: under 80% of pairs were in order, and changes were worse than predicting none. A melt compensates each charge and these cells don't, and the errors follow the defect's charge, by about 1 eV for each unit.", "definitions": "A level is the Fermi level at which two relaxed charges are equal in energy, whatever barrier lies between them. A vertical level keeps the atoms of its first charge, and has no attraction between electron and hole. Each method's edges are its own highest filled and lowest empty levels of the same cell with nothing added. They can be tail states, and they and the film's own traps can lie on the miscoordinated atoms that a fast quench leaves. U is the level at which a charge gains an electron less that at which it loses one. It is given only at sites where every carrier is on or beside the defect, so its mean needn't be the difference of the mean levels. A carrier counts as spread if under about half of it lies in a sphere of 15 atoms' volume. So small a cell can't hold a shallow, hydrogen-like state. A state with no unpaired electron is spin-restricted. Each method has its own state of each charge, which is the lowest that it found, except that one with a spread carrier has to be 0.7 eV lower to count, and one with a carrier trapped elsewhere 0.5 eV. Charges that weren't tried can be lower, as the film itself can trap further carriers. A bond is any contact within 0.45 Å of the covalent radii's sum that no third atom bridges at over 80°. Formation energies have the Fermi level at the method's own valence edge, and exchange atoms with Si and O₂ molecules. They leave out what the glass itself gained, where undoing the defect shows a gain. An atom's spin or share is that in its Voronoi cell.", "charges_tried": ["+2", "+1", "0", "−1", "−2"], "site": "5 of 6", "place_angstrom": [10.47, 6.17, 4.54], "bonds_of_the_O_that_was_there_in_r2scan": "Y at 2.24, Y at 2.27, Y at 2.33, Y at 2.52 Å", "the_host_cells_atoms_by_number_of_bonds_in_r2scan": {"O": {"3": 5, "4": 52, "5": 5, "6": 1}, "Y": {"5": 7, "6": 26, "7": 9}}, "structure_before_relaxing_made_from_the_r2scan_host": {"lattice_angstrom": [[11.606, -0.071, -0.115], [-0.07, 11.748, 0.019], [-0.113, 0.019, 11.492]], "positions_angstrom": {"O1": [10.02, 11.46, 0.29], "O2": [5.83, 6.68, 4.53], "O3": [5.12, 6.99, 0.14], "O4": [5.86, 2.16, 5.34], "O5": [7.75, 8.79, 0.05], "O6": [5.95, 8.96, 6.65], "O7": [10.16, 11.5, 8.87], "O8": [7.33, 9.49, 8.81], "O9": [3.07, 3.75, 8.38], "O10": [5.1, 6.6, 9.06], "O11": [9.35, 2.87, 2.49], "O12": [8.07, 8.99, 4.51], "O13": [7.64, 5.45, 11.16], "O14": [9.3, 3.18, 8.11], "O15": [1.24, 4.76, 2.59], "O16": [7.51, 0.63, 9.1], "O17": [7.93, 6.79, 2.24], "O18": [1.16, 11.25, 11.47], "O19": [6.03, 9.17, 2.44], "O20": [0.23, 3.73, 6.17], "O21": [3.71, 4.1, 11.32], "O22": [0.75, 6.33, 7.71], "O23": [4.55, 1.02, 8.85], "O24": [3.56, 6.6, 2.32], "O25": [1.36, 7.39, 4.32], "O26": [1.28, 2.33, 0.4], "O27": [5.48, 4.69, 6.63], "O28": [8.05, 6.95, 6.63], "O29": [3.5, 7.1, 6.79], "O30": [1.9, 6.81, 10.3], "O31": [2.93, 2.12, 5.91], "O32": [4.46, 9.83, 8.83], "O33": [0.55, 2.98, 9.22], "O34": [1.55, 0.53, 8.9], "O35": [5.76, 4.65, 2.21], "O36": [11.71, 2.28, 3.41], "O37": [7.71, 11.38, 6.36], "O38": [3.32, 11.13, 2.91], "O39": [9.93, 2.49, 11.21], "O40": [8.01, 4.54, 4.17], "O41": [1.34, 8.44, 1.75], "O42": [7.36, 2.76, 0.34], "O43": [10.38, 8.77, 10.64], "O44": [3.64, 4.59, 4.29], "O45": [10.52, 8.72, 7.36], "O46": [6.99, 11.58, 0.38], "O47": [9.33, 1.84, 5.33], "O48": [1.23, 9.65, 5.9], "O49": [4.47, 11.13, 6.07], "O50": [4.02, 9.57, 11.51], "O51": [10.23, 5.37, 1.35], "O52": [5.89, 11.7, 3.49], "O53": [3.1, 2.28, 2.96], "O54": [11.45, 0.51, 6.31], "O55": [3.75, 8.88, 4.64], "O56": [10.14, 8.36, 1.98], "O57": [1.7, 9.36, 8.74], "O58": [6.21, 3.4, 9.33], "O59": [-1.37, 5.92, 9.82], "O60": [0.49, 11.15, 2.89], "O61": [3.98, 0.79, 0.1], "O62": [8.89, 11.62, 3.09], "Y63": [11.05, 4.48, 8.16], "Y64": [1.29, 2.04, 7.31], "Y65": [5.9, 6.76, 6.98], "Y66": [10.87, 0.44, 4.15], "Y67": [3.0, 7.7, 0.5], "Y68": [3.5, 4.34, 1.99], "Y69": [5.75, 9.66, 4.62], "Y70": [9.14, 1.1, 7.5], "Y71": [5.92, 11.11, 7.82], "Y72": [2.93, 10.94, 10.0], "Y73": [8.73, 1.19, 1.16], "Y74": [2.66, 2.59, 10.25], "Y75": [5.09, 10.95, 1.5], "Y76": [8.31, 9.07, 6.86], "Y77": [11.31, 3.44, 1.38], "Y78": [1.81, 3.44, 4.46], "Y79": [5.71, 8.55, 10.22], "Y80": [5.97, 1.46, 10.52], "Y81": [1.9, 9.57, 3.72], "Y82": [8.55, 10.51, 10.28], "Y83": [10.03, 3.69, 4.56], "Y84": [9.22, 7.06, 0.11], "Y85": [4.16, 0.9, 4.5], "Y86": [3.44, 6.72, 4.57], "Y87": [11.41, 0.99, 10.36], "Y88": [11.44, 9.84, 0.88], "Y89": [5.53, 5.09, 10.64], "Y90": [0.03, 6.72, 2.7], "Y91": [8.31, 6.74, 4.47], "Y92": [8.25, 9.46, 2.32], "Y93": [2.88, 5.96, 8.52], "Y94": [5.84, 4.29, 4.56], "Y95": [0.21, 10.6, 7.73], "Y96": [4.86, 2.85, 7.46], "Y97": [8.44, 3.7, 10.05], "Y98": [0.1, 7.53, 6.05], "Y99": [5.78, 7.0, 2.2], "Y100": [7.98, 4.49, 1.81], "Y101": [2.11, 0.73, 1.7], "Y102": [7.55, 0.89, 4.58], "Y103": [3.33, 9.3, 6.91], "Y104": [0.04, 7.68, 9.42], "Si105": [10.47, 6.17, 4.54]}}, "gap_in_hse06_ev": 5.01, "gap_in_r2scan_ev": 3.98, "levels": [{"charges": "+2/+1", "above_valence_edge_in_hse06_ev": 3.7, "below_conduction_edge_in_hse06_ev": 1.31, "above_valence_edge_in_r2scan_ev": 2.79}, {"charges": "+1/0", "above_valence_edge_in_hse06_ev": 3.81, "below_conduction_edge_in_hse06_ev": 1.2, "above_valence_edge_in_r2scan_ev": 3.02}, {"charges": "0/−1", "above_valence_edge_in_hse06_ev": 4.31, "below_conduction_edge_in_hse06_ev": 0.7, "above_valence_edge_in_r2scan_ev": 3.51, "notes_on_hse06": ["Here a carrier lies mainly on the film's atoms beyond the defect's first neighbours at charge −1, in a trap that the film has anyway or that the defect made."]}, {"charges": "−1/−2", "above_valence_edge_in_hse06_ev": 5.13, "below_conduction_edge_in_hse06_ev": -0.12, "above_valence_edge_in_r2scan_ev": 4.35, "notes_on_hse06": ["Here it lies above the conduction edge, so charge −2 is at best metastable.", "Here a carrier lies mainly on the film's atoms beyond the defect's first neighbours at charge −1, in a trap that the film has anyway or that the defect made."]}], "vertical_levels": [{"from_charge": "+1", "to_charge": "+2", "above_valence_edge_in_hse06_ev": 2.21, "below_conduction_edge_in_hse06_ev": 2.8}, {"from_charge": "+1", "to_charge": "0", "above_valence_edge_in_hse06_ev": 4.55, "below_conduction_edge_in_hse06_ev": 0.46}, {"from_charge": "0", "to_charge": "+1", "above_valence_edge_in_hse06_ev": 3.04, "below_conduction_edge_in_hse06_ev": 1.97}, {"from_charge": "−2", "to_charge": "−1", "above_valence_edge_in_hse06_ev": 3.76, "below_conduction_edge_in_hse06_ev": 1.25}], "u_by_charge_in_hse06_ev": {"+1": 0.11}, "states_in_hse06": [{"charge": "+2", "unpaired_electrons": 0, "carriers": "on or beside the defect", "lowest_of_the_charges_tried_at_fermi_levels": "below 3.70 eV", "formation_energy_in_r2scan_ev": 0.27, "correction_included_in_hse06_ev": 0.49, "bonds_of_the_added_Si": "O at 1.68, O at 1.76 Å", "new_bonds_between_anions": ["O28–Si105 at 1.68 Å", "O45–Si105 at 1.76 Å"], "other_minima": [{"uncorrected_energy_over_this_in_hse06_ev": 0.25, "unpaired_electrons": 0}], "unpaired_electrons_tried_in_either_method": [0, 2], "starts": {"HSE06": 3, "r²SCAN": 24}, "largest_force_ev_per_angstrom": 0.027, "relaxed_positions_of_atoms_that_moved_over_0.15_angstrom": {"O1": [10.02, 11.51, -0.14], "O2": [5.82, 6.83, 4.5], "O3": [5.11, 6.85, 0.07], "O4": [6.02, 2.16, 5.24], "O6": [5.73, 9.06, 6.58], "O7": [9.68, 10.72, 7.98], "O8": [7.13, 9.41, 8.73], "O9": [3.73, 4.14, 8.88], "O11": [8.54, 2.43, 2.91], "O13": [7.73, 5.34, 11.21], "O14": [10.01, 2.4, 8.69], "O15": [1.49, 5.03, 2.27], "O16": [7.3, 0.43, 9.11], "O18": [1.14, 11.42, 11.24], "O20": [0.23, 4.45, 5.59], "O21": [4.25, 3.72, 11.54], "O22": [0.7, 5.33, 8.22], "O23": [4.21, 1.09, 8.87], "O25": [0.99, 7.38, 4.37], "O26": [1.39, 2.47, 0.25], "O27": [5.79, 4.72, 6.66], "O28": [7.88, 7.02, 6.73], "O29": [3.47, 6.9, 6.63], "O30": [1.97, 7.0, 10.33], "O31": [3.38, 2.37, 6.05], "O32": [4.31, 9.73, 8.84], "O33": [1.27, 2.02, 8.85], "O34": [1.84, -1.03, 8.22], "O35": [5.82, 4.65, 2.35], "O36": [11.61, 2.39, 3.18], "O37": [7.4, 11.39, 6.32], "O39": [10.05, 2.63, 11.5], "O40": [7.95, 4.63, 4.27], "O42": [7.55, 2.66, 0.27], "O43": [10.38, 8.68, 10.42], "O45": [10.24, 7.83, 7.3], "O46": [6.98, 11.65, 0.57], "O47": [9.51, 1.66, 5.55], "O48": [0.46, 10.49, 5.46], "O49": [3.95, 11.31, 6.24], "O51": [10.18, 4.97, 2.59], "O52": [5.91, 11.55, 3.61], "O54": [12.34, 1.64, 5.86], "O55": [3.44, 8.93, 4.72], "O56": [10.13, 8.46, 1.84], "O57": [1.3, 8.04, 7.66], "O58": [6.54, 3.26, 9.26], "O59": [-0.69, 6.03, 11.67], "O60": [0.48, 11.28, 2.61], "O62": [9.08, 11.47, 3.07], "Y63": [11.64, 3.24, 7.43], "Y64": [2.32, 0.84, 7.19], "Y65": [5.69, 6.82, 6.9], "Y66": [11.12, 0.43, 4.24], "Y69": [5.58, 9.49, 4.5], "Y70": [8.84, 0.88, 7.55], "Y71": [5.7, 11.06, 7.78], "Y73": [8.84, 1.09, 1.19], "Y74": [2.96, 2.6, 10.26], "Y76": [8.15, 9.3, 6.78], "Y77": [11.56, 3.73, 1.3], "Y78": [1.82, 3.23, 4.6], "Y81": [1.66, 9.7, 3.7], "Y82": [8.59, 10.24, 10.1], "Y83": [9.93, 3.63, 4.34], "Y84": [9.08, 7.13, 0.26], "Y86": [3.2, 6.73, 4.43], "Y87": [11.39, 1.29, 10.36], "Y88": [11.44, 9.91, 0.66], "Y89": [5.53, 5.03, 10.38], "Y90": [0.08, 6.78, 2.42], "Y93": [2.83, 6.11, 8.54], "Y95": [-0.02, 9.78, 7.49], "Y96": [5.05, 2.99, 7.5], "Y97": [8.58, 3.63, 10.1], "Y98": [0.25, 6.56, 6.29], "Y100": [7.91, 4.31, 1.89], "Y102": [7.69, 0.93, 4.39], "Y103": [3.19, 9.19, 6.98], "Y104": [-0.1, 6.94, 9.77], "Si105": [9.29, 6.34, 7.34]}}, {"charge": "+1", "unpaired_electrons": 1, "carriers": "on or beside the defect", "lowest_of_the_charges_tried_at_fermi_levels": "above 3.70 eV and below 3.81 eV", "formation_energy_in_r2scan_ev": 3.07, "correction_included_in_hse06_ev": 0.13, "bonds_of_the_added_Si": "O at 1.73, Y at 2.96, Y at 3.42, Y at 3.43 Å", "new_bonds_between_anions": ["O28–Si105 at 1.73 Å"], "atoms_with_most_spin": [{"atom": "Si105", "spin": 0.62}], "unpaired_electrons_tried_in_either_method": [1, 3], "starts": {"HSE06": 1, "r²SCAN": 34}, "largest_force_ev_per_angstrom": 0.015, "relaxed_positions_of_atoms_that_moved_over_0.15_angstrom": {"O1": [10.03, 11.49, -0.14], "O4": [6.03, 2.17, 5.27], "O6": [5.7, 9.03, 6.59], "O7": [9.73, 10.7, 8.0], "O8": [7.18, 9.35, 8.73], "O9": [3.71, 4.1, 8.88], "O11": [8.54, 2.43, 2.93], "O12": [7.83, 8.96, 4.5], "O13": [7.75, 5.32, 11.27], "O14": [10.02, 2.34, 8.72], "O15": [1.49, 4.98, 2.39], "O16": [7.33, 0.4, 9.1], "O18": [1.15, 11.41, 11.24], "O20": [0.22, 4.52, 5.58], "O21": [4.18, 3.76, 11.55], "O22": [0.7, 5.29, 8.29], "O23": [4.24, 1.06, 8.9], "O25": [1.02, 7.4, 4.4], "O26": [1.37, 2.48, 0.25], "O27": [5.71, 4.72, 6.71], "O28": [7.95, 6.9, 6.86], "O29": [3.46, 6.96, 6.69], "O30": [2.04, 6.95, 10.37], "O31": [3.34, 2.33, 6.05], "O32": [4.34, 9.71, 8.85], "O33": [1.27, 1.97, 8.82], "O34": [1.88, -1.08, 8.2], "O35": [5.83, 4.64, 2.38], "O36": [11.59, 2.39, 3.17], "O37": [7.44, 11.35, 6.31], "O39": [10.04, 2.63, 11.52], "O40": [7.98, 4.67, 4.29], "O42": [7.52, 2.63, 0.28], "O43": [10.39, 8.62, 10.43], "O45": [10.24, 8.32, 6.15], "O46": [6.98, 11.62, 0.57], "O47": [9.51, 1.63, 5.55], "O48": [0.77, 10.75, 5.49], "O49": [4.01, 11.3, 6.23], "O51": [10.19, 4.99, 2.64], "O52": [5.91, 11.58, 3.59], "O54": [12.28, 1.74, 5.85], "O55": [3.46, 8.91, 4.73], "O57": [1.1, 8.0, 7.75], "O58": [6.51, 3.23, 9.29], "O59": [-0.64, 6.0, 11.74], "O60": [0.48, 11.28, 2.59], "O62": [9.08, 11.45, 3.07], "Y63": [11.61, 3.26, 7.44], "Y64": [2.22, 0.78, 7.09], "Y65": [5.72, 6.82, 6.95], "Y66": [11.15, 0.47, 4.21], "Y69": [5.58, 9.53, 4.53], "Y70": [8.86, 0.85, 7.55], "Y71": [5.76, 11.0, 7.78], "Y73": [8.83, 1.08, 1.19], "Y74": [2.94, 2.58, 10.25], "Y76": [8.26, 9.22, 6.72], "Y77": [11.55, 3.75, 1.3], "Y78": [1.79, 3.29, 4.59], "Y81": [1.72, 9.73, 3.69], "Y82": [8.63, 10.19, 10.08], "Y83": [9.92, 3.62, 4.39], "Y84": [9.11, 7.1, 0.3], "Y85": [4.3, 0.98, 4.48], "Y86": [3.18, 6.72, 4.49], "Y87": [11.38, 1.28, 10.36], "Y88": [11.46, 9.9, 0.67], "Y89": [5.53, 5.01, 10.43], "Y90": [0.13, 6.79, 2.46], "Y95": [-0.05, 9.81, 7.33], "Y96": [5.02, 2.94, 7.5], "Y97": [8.56, 3.62, 10.08], "Y98": [0.08, 6.65, 6.33], "Y100": [7.93, 4.31, 1.92], "Y102": [7.7, 0.91, 4.4], "Y103": [3.2, 9.21, 6.99], "Y104": [-0.04, 6.9, 9.83], "Si105": [9.13, 5.83, 7.52]}}, {"charge": "0", "unpaired_electrons": 0, "carriers": "on or beside the defect", "lowest_of_the_charges_tried_at_fermi_levels": "above 3.81 eV and below 4.31 eV", "formation_energy_in_r2scan_ev": 6.08, "bonds_of_the_added_Si": "O at 1.81, Y at 2.89, Y at 3.25, Y at 3.39 Å", "new_bonds_between_anions": ["O28–Si105 at 1.81 Å"], "unpaired_electrons_tried_in_either_method": [0, 2], "starts": {"HSE06": 2, "r²SCAN": 47}, "largest_force_ev_per_angstrom": 0.015, "relaxed_positions_of_atoms_that_moved_over_0.15_angstrom": {"O1": [10.0, 11.47, -0.14], "O2": [5.65, 6.81, 4.55], "O4": [6.01, 2.17, 5.25], "O6": [5.71, 9.02, 6.59], "O7": [9.73, 10.65, 7.97], "O8": [7.19, 9.31, 8.72], "O9": [3.72, 4.1, 8.89], "O11": [8.52, 2.44, 2.93], "O12": [7.81, 8.89, 4.47], "O13": [7.75, 5.3, 11.26], "O14": [10.02, 2.25, 8.75], "O15": [1.48, 4.93, 2.39], "O16": [7.31, 0.38, 9.08], "O18": [1.14, 11.41, 11.24], "O20": [0.22, 4.52, 5.57], "O21": [4.16, 3.77, 11.56], "O22": [0.74, 5.28, 8.28], "O23": [4.21, 1.07, 8.92], "O25": [1.05, 7.41, 4.37], "O26": [1.35, 2.48, 0.26], "O27": [5.64, 4.71, 6.7], "O28": [7.99, 6.87, 6.74], "O30": [2.04, 6.97, 10.34], "O31": [3.32, 2.31, 6.05], "O32": [4.34, 9.71, 8.86], "O33": [1.25, 1.98, 8.83], "O34": [1.86, -1.08, 8.2], "O35": [5.83, 4.63, 2.38], "O36": [11.56, 2.39, 3.17], "O37": [7.44, 11.31, 6.28], "O39": [10.02, 2.63, 11.52], "O40": [7.98, 4.74, 4.3], "O41": [1.38, 8.58, 1.68], "O42": [7.49, 2.63, 0.27], "O43": [10.41, 8.63, 10.47], "O45": [10.26, 8.37, 5.92], "O46": [6.94, 11.63, 0.59], "O47": [9.49, 1.6, 5.53], "O48": [0.8, 10.79, 5.48], "O49": [4.01, 11.3, 6.26], "O51": [10.2, 5.04, 2.7], "O52": [5.89, 11.55, 3.61], "O54": [12.24, 1.76, 5.86], "O55": [3.44, 8.94, 4.75], "O57": [1.12, 8.02, 7.72], "O58": [6.48, 3.22, 9.28], "O59": [-0.64, 5.98, 11.73], "O60": [0.46, 11.27, 2.6], "O62": [9.05, 11.45, 3.05], "Y63": [11.56, 3.28, 7.44], "Y64": [2.18, 0.78, 7.09], "Y66": [11.13, 0.48, 4.21], "Y69": [5.58, 9.48, 4.52], "Y70": [8.86, 0.81, 7.53], "Y71": [5.77, 10.97, 7.76], "Y74": [2.93, 2.59, 10.25], "Y76": [8.28, 9.16, 6.69], "Y77": [11.52, 3.75, 1.31], "Y78": [1.78, 3.29, 4.59], "Y81": [1.7, 9.71, 3.7], "Y82": [8.68, 10.13, 10.05], "Y83": [9.89, 3.62, 4.43], "Y84": [9.12, 7.08, 0.31], "Y86": [3.24, 6.72, 4.51], "Y87": [11.36, 1.28, 10.36], "Y88": [11.45, 9.89, 0.68], "Y89": [5.53, 5.01, 10.44], "Y90": [0.18, 6.78, 2.46], "Y91": [8.55, 6.8, 4.51], "Y95": [-0.05, 9.78, 7.26], "Y96": [5.0, 2.92, 7.5], "Y98": [0.1, 6.64, 6.34], "Y100": [7.91, 4.31, 1.91], "Y102": [7.68, 0.89, 4.39], "Y103": [3.2, 9.21, 7.0], "Y104": [-0.07, 6.9, 9.78], "Si105": [9.24, 5.86, 7.57]}}, {"charge": "−1", "unpaired_electrons": 1, "carriers": "some trapped elsewhere in the film", "lowest_of_the_charges_tried_at_fermi_levels": "above 4.31 eV", "formation_energy_in_r2scan_ev": 9.59, "correction_included_in_hse06_ev": 0.04, "bonds_of_the_added_Si": "O at 1.83, Y at 2.92, Y at 3.15, Y at 3.31 Å", "new_bonds_between_anions": ["O28–Si105 at 1.83 Å"], "atoms_with_most_spin": [{"atom": "Y91", "spin": 0.3, "from_the_added_atom_angstrom": 3.3, "bonds": "O at 2.16, O at 2.24, O at 2.31, O at 2.32, O at 2.76, O at 2.88 Å"}, {"atom": "Y90", "spin": 0.18, "from_the_added_atom_angstrom": 5.8, "bonds": "O at 2.19, O at 2.30, O at 2.37, O at 2.39, O at 2.43, O at 2.60 Å"}, {"atom": "Y98", "spin": 0.17, "from_the_added_atom_angstrom": 2.9, "bonds": "O at 2.25, O at 2.26, O at 2.32, O at 2.34, O at 2.56, Si at 2.92 Å"}], "other_minima": [{"uncorrected_energy_over_this_in_hse06_ev": 0.53, "unpaired_electrons": 1, "carriers": "on or beside the defect"}, {"uncorrected_energy_over_this_in_hse06_ev": 0.59, "unpaired_electrons": 1, "carriers": "on or beside the defect"}], "unpaired_electrons_tried_in_either_method": [1], "starts": {"HSE06": 3, "r²SCAN": 39}, "largest_force_ev_per_angstrom": 0.005, "relaxed_positions_of_atoms_that_moved_over_0.15_angstrom": {"O1": [10.01, 11.48, -0.14], "O2": [5.65, 6.84, 4.54], "O4": [6.02, 2.2, 5.24], "O6": [5.71, 9.05, 6.6], "O7": [9.74, 10.71, 8.0], "O8": [7.18, 9.37, 8.73], "O9": [3.71, 4.12, 8.86], "O11": [8.48, 2.43, 2.92], "O12": [7.82, 8.95, 4.48], "O13": [7.72, 5.31, 11.27], "O14": [10.02, 2.28, 8.73], "O15": [1.44, 4.95, 2.46], "O16": [7.31, 0.43, 9.06], "O18": [1.15, 11.41, 11.24], "O20": [0.23, 4.53, 5.55], "O21": [4.12, 3.82, 11.54], "O22": [0.74, 5.28, 8.29], "O23": [4.23, 1.09, 8.91], "O25": [1.12, 7.49, 4.39], "O26": [1.37, 2.48, 0.21], "O27": [5.66, 4.74, 6.69], "O28": [7.99, 6.91, 6.8], "O30": [2.05, 7.01, 10.32], "O31": [3.32, 2.33, 6.04], "O32": [4.34, 9.73, 8.86], "O33": [1.25, 1.98, 8.81], "O34": [1.88, -1.06, 8.2], "O35": [5.81, 4.65, 2.38], "O36": [11.59, 2.38, 3.13], "O37": [7.44, 11.35, 6.28], "O39": [10.03, 2.62, 11.48], "O40": [8.0, 4.76, 4.28], "O42": [7.5, 2.64, 0.26], "O43": [10.42, 8.66, 10.45], "O45": [10.24, 8.47, 5.98], "O46": [6.95, 11.63, 0.57], "O47": [9.5, 1.63, 5.51], "O48": [0.83, 10.82, 5.5], "O49": [4.02, 11.33, 6.25], "O51": [10.09, 4.87, 2.44], "O52": [5.89, 11.57, 3.6], "O54": [12.24, 1.78, 5.83], "O55": [3.47, 8.97, 4.74], "O56": [10.16, 8.45, 1.86], "O57": [1.12, 8.03, 7.69], "O58": [6.47, 3.25, 9.28], "O59": [-0.61, 6.0, 11.69], "O60": [0.47, 11.28, 2.6], "O62": [9.06, 11.45, 3.04], "Y63": [11.55, 3.32, 7.41], "Y64": [2.17, 0.79, 7.06], "Y66": [11.14, 0.51, 4.2], "Y69": [5.6, 9.51, 4.53], "Y70": [8.86, 0.85, 7.52], "Y71": [5.77, 11.0, 7.77], "Y74": [2.93, 2.61, 10.22], "Y76": [8.28, 9.21, 6.71], "Y77": [11.55, 3.81, 1.19], "Y78": [1.77, 3.32, 4.55], "Y81": [1.72, 9.73, 3.71], "Y82": [8.69, 10.14, 10.06], "Y83": [9.92, 3.68, 4.33], "Y84": [9.13, 7.07, 0.29], "Y85": [4.29, 0.99, 4.48], "Y86": [3.26, 6.75, 4.51], "Y87": [11.36, 1.27, 10.33], "Y88": [11.46, 9.89, 0.69], "Y89": [5.52, 5.04, 10.43], "Y91": [8.54, 6.83, 4.56], "Y95": [-0.05, 9.81, 7.28], "Y96": [5.0, 2.95, 7.49], "Y98": [0.03, 6.67, 6.27], "Y100": [7.91, 4.3, 1.88], "Y102": [7.69, 0.92, 4.38], "Y103": [3.21, 9.23, 6.99], "Y104": [-0.08, 6.92, 9.75], "Si105": [9.24, 5.91, 7.68]}}, {"charge": "−2", "unpaired_electrons": 0, "formation_energy_in_r2scan_ev": 13.94, "correction_included_in_hse06_ev": 0.26, "bonds_of_the_added_Si": "Y at 2.80, Y at 2.83, Y at 3.01, Y at 3.10 Å", "unpaired_electrons_tried_in_either_method": [0], "starts": {"HSE06": 1, "r²SCAN": 18}, "largest_force_ev_per_angstrom": 0.028, "relaxed_positions_of_atoms_that_moved_over_0.15_angstrom": {"O1": [9.97, 11.43, -0.13], "O2": [5.55, 6.94, 4.46], "O4": [5.99, 2.21, 5.25], "O6": [5.61, 9.11, 6.57], "O7": [9.75, 10.65, 7.95], "O8": [7.2, 9.32, 8.66], "O9": [3.81, 4.14, 8.96], "O10": [5.21, 6.73, 9.05], "O11": [8.46, 2.44, 2.97], "O12": [7.85, 9.04, 4.3], "O13": [7.72, 5.23, 11.36], "O14": [10.02, 2.1, 8.82], "O15": [1.43, 4.88, 2.6], "O16": [7.31, 0.36, 9.1], "O18": [1.14, 11.43, 11.29], "O19": [5.91, 9.1, 2.28], "O20": [0.02, 4.57, 5.59], "O21": [4.16, 3.85, 11.62], "O22": [1.04, 5.32, 8.11], "O23": [4.2, 1.13, 8.98], "O25": [1.05, 7.43, 4.44], "O26": [1.37, 2.53, 0.33], "O27": [5.58, 4.78, 6.72], "O28": [7.82, 7.16, 6.26], "O30": [2.12, 6.93, 10.36], "O31": [3.29, 2.39, 6.1], "O32": [4.34, 9.76, 8.89], "O33": [1.25, 2.06, 8.93], "O34": [1.83, -1.0, 8.24], "O35": [5.79, 4.63, 2.45], "O36": [11.51, 2.41, 3.2], "O37": [7.42, 11.34, 6.28], "O39": [10.03, 2.6, 11.61], "O40": [7.99, 4.81, 4.33], "O41": [1.38, 8.6, 1.73], "O42": [7.46, 2.59, 0.33], "O43": [10.5, 8.63, 10.48], "O45": [10.32, 8.37, 5.94], "O46": [6.94, 11.58, 0.67], "O47": [9.44, 1.57, 5.52], "O48": [0.77, 10.82, 5.5], "O49": [3.94, 11.41, 6.34], "O51": [10.15, 5.06, 2.71], "O52": [5.82, 11.54, 3.64], "O53": [3.01, 2.26, 3.1], "O54": [12.19, 1.81, 5.88], "O55": [3.42, 9.01, 4.73], "O57": [1.18, 8.08, 7.7], "O58": [6.48, 3.18, 9.31], "O59": [-0.49, 6.06, 11.92], "O60": [0.42, 11.3, 2.62], "O62": [9.03, 11.48, 3.03], "Y63": [11.49, 3.47, 7.6], "Y64": [2.13, 0.89, 7.16], "Y66": [11.11, 0.51, 4.24], "Y68": [3.55, 4.31, 2.14], "Y69": [5.6, 9.41, 4.47], "Y70": [8.86, 0.82, 7.54], "Y71": [5.78, 10.98, 7.75], "Y72": [3.0, 11.04, 10.09], "Y74": [2.95, 2.65, 10.32], "Y76": [8.3, 9.18, 6.59], "Y77": [11.5, 3.8, 1.34], "Y78": [1.7, 3.37, 4.64], "Y80": [6.05, 1.39, 10.63], "Y81": [1.66, 9.74, 3.73], "Y82": [8.76, 10.06, 9.97], "Y83": [9.83, 3.6, 4.43], "Y84": [9.13, 7.01, 0.24], "Y86": [3.25, 6.76, 4.54], "Y87": [11.37, 1.29, 10.41], "Y88": [11.44, 9.88, 0.7], "Y89": [5.58, 5.02, 10.44], "Y90": [0.18, 6.8, 2.51], "Y91": [8.6, 6.92, 4.35], "Y92": [8.16, 9.55, 2.2], "Y93": [2.98, 6.11, 8.54], "Y94": [5.86, 4.38, 4.68], "Y95": [-0.02, 9.81, 7.29], "Y96": [5.0, 2.96, 7.55], "Y97": [8.62, 3.6, 10.02], "Y98": [0.07, 6.66, 6.45], "Y100": [7.86, 4.31, 1.93], "Y102": [7.64, 0.86, 4.38], "Y104": [-0.01, 6.78, 9.86], "Si105": [9.46, 5.6, 8.26]}}]}